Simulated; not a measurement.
{"film": "amorphous Ga–Zn oxide (Ga:Zn = 5:1)", "defect": "one added H", "method": "Plane-wave PAW DFT in VASP 6.6.1, with the potentials In_d, Ga_d_GW, Zn, O and H, at 450 eV, in a periodic amorphous cell of about 72 metal atoms, made self-consistent at the one k-point (¼, ¼, ¼). Each run begins with a rough one in PBEsol, which in a charged cell gives a BRMIX warning, as it starts from neutral atoms. Every run is a single point at a structure that r²SCAN relaxed in our DFT code, in a cell that a learned potential had quenched. A defect's structure is a minimum from a search about one site. It needn't be the lowest there, nor its charge the stable one. The cell has one defect for about 100 O, and a uniform background cancels any charge. Its O are matched to the perfect film's by the least movement, which also names any vacant site, and a distance from the defect is from the nearest of that site and its H. r²SCAN and LAK are meta-GGAs, and HSE06 is a screened hybrid. A shift is a core electron's binding energy, as XPS sees it, less its element's mean in the perfect cell. An initial-state shift has no hole, and is that of the depth of r²SCAN's 1s level, for the metals too. A shift with the hole comes from the cost in total energy of taking an electron from one atom's O 1s, In 3d, Ga 2p or Zn 2p shell and out of the cell, while the valence electrons relax, without spin, and the atoms and the other core electrons are held. That cost less the 1s level's depth is set against its mean over eight O, or two atoms of that metal, drawn at random from the perfect cell, and the difference is added to the initial-state shift. A defect's cell is aligned with the perfect one on the levels of the half of the atoms that lie furthest from the defect. The atoms described are any hydroxyl's O, the nearest metal to any H on metal and, where electrons are trapped, the nearby metal or pair of metals whose spheres gain most s electrons in r²SCAN. Beside an H, those must also match the metals that hold the electrons in our DFT code. If that leaves no O or no metal, the most changed one is added, which is that within 4 Å whose 1s level the defect moves most, up or down. In, Ga and Zn count as bonded to O within 2.65, 2.35 and 2.5 Å, and to H within 2.45, 2.2 and 2.25, and H to O within 1.3.", "film's_making": "The film is modelled by 8 cubic, periodic and stoichiometric cells of 174 atoms, with no surface and no hydrogen of their own. A learned potential cooled each from a melt, at 10 K/ps from 1,900 to 700 K, at no pressure. r²SCAN relaxed the cells to zero pressure, though a cube keeps a shear stress of about 1 GPa, and aged them: it put a vacancy (neutral, and +2) or a proton at each O, or a hydride beside each metal atom, relaxed, undid that and relaxed again, and kept any form that was over 0.04 eV lower with no O–O or metal–metal bond. A wider search can still find lower ones. A sputtered or ALD film isn't made so, and its structure may differ.", "known_errors": "An initial-state shift can have the wrong sign beside a defect: in our first 450 or so defects, r²SCAN's hole added 0.4 to 1.0 eV at a hydroxyl, and took 0.3 to 1.0 eV from a metal with trapped electrons, 0.2 ± 0.1 from a hydride's metal and 0.1 ± 0.2 from an O beside a vacancy. Beside a charged defect that was alone, with no free carriers, the shifts would be roughly 0.2 eV higher for each positive charge and lower for each negative one, which can be 100% of them, and that isn't added. The few drawn atoms leave the zero of the shifts with a hole unsure by about 0.04 eV, or 8% of a shift of 0.5 eV. In five defects' cells, a cutoff of 600 eV or four k-points moved r²SCAN's shifts by at most 0.01 eV, or 2% of their mean size. Between gases, such shifts were within about 5% of those of PySCF with all electrons, though each metal had only two or three gases. No larger cell was tried, and no second code has repeated a film.", "lab_check": "Against hydroxyls' measured O 1s shifts in eight crystalline hydroxides and oxyhydroxides, r²SCAN's were 14% (0.16 eV) off on average, mostly too small, which passes our bar of 25%. LAK's and HSE06's were 12% off. In amorphous InGaZnO₄, ZnGa₂O₄ and ZnAl₂O₄, seven separations of O 1s from a metal's line, less the same in that metal's own oxide, were 92% (0.23 eV) off in r²SCAN, which misses that bar, though the sources themselves scatter by 0.1 to 0.3 eV. The shifts of metal–metal bonds in GaSe and InSe had the right sign and were 33% too small, but are too few for a test. No shift at a vacancy or a hydride was checked.", "series": "XPS shifts: added H atoms in amorphous Ga–Zn oxide (Ga:Zn = 5:1)", "cell": {"name": "cell 2, site 161", "atoms_with_no_defect": "Ga60 Zn12 O102", "side_Å": 12.89, "film's_density_g/cm³": 5.2}, "charge": "+1", "hydrogen_is": "a hydroxyl", "atoms_within_4_Å_of_the_defect_or_described_below,_by_their_numbers_in_this_cell,_xyz_in_Å": "H 174: 0.00 0.00 0.00; O 153: -0.28 -0.16 0.91; O 161: 0.50 -1.80 -0.98; Ga 55: 0.45 -2.14 0.92; Zn 66: -1.90 0.95 1.19; Ga 33: 1.32 0.59 2.19; O 94: 2.12 1.56 0.80; O 114: 1.73 -1.25 1.98; O 91: 1.49 1.01 -2.33; O 142: -2.94 0.13 -0.43; Ga 30: 2.78 0.97 -0.84; O 163: -1.15 2.26 -1.79; Ga 16: -0.92 -2.07 -2.21; O 79: -0.27 1.80 2.62; Ga 37: -2.47 0.93 -2.02; O 166: 3.10 -0.85 -1.05; O 73: -1.81 -0.57 -2.96; Ga 54: 2.07 -2.10 -1.94; O 165: -1.14 -2.98 1.57; O 129: -2.06 -2.75 -0.93; Ga 3: 0.44 2.51 -2.67; O 105: -2.60 2.64 0.54; Ga 49: -3.40 -1.60 -0.23; O 160: 0.02 3.88 0.51", "atoms": [{"line": "O 1s of atom 153", "is": "a hydroxyl's O", "neighbours_(and_how_many_O_each_metal_has)": "Zn at 1.98 Å (5 O), Ga at 2.11 Å (5 O), Ga at 2.18 Å (5 O); H at 0.969 Å", "from_the_defect_Å": 0.97, "in_the_perfect_film": "Ga at 1.89 Å (5 O), Ga at 1.90 Å (5 O), Zn at 1.90 Å (5 O)", "moved_from_there_Å": 0.46, "initial-state_shift_in_r²SCAN_eV": 0.92, "of_which_the_change_from_the_perfect_film_eV": 1.86, "shift_with_the_hole_eV": {"r²SCAN": 1.43, "LAK": 1.53, "HSE06": 1.43}}, {"line": "Ga 2p of atom 33", "is": "the most changed metal within 4 Å", "neighbours": "O at 1.87, 1.89, 1.92, 2.05 and 2.18 Å; nearest metal Zn at 3.08 Å", "from_the_defect_Å": 2.62, "in_the_perfect_film": "O at 1.89, 1.90, 1.91, 1.96 and 2.16 Å; nearest metal Ga at 2.90 Å", "moved_from_there_Å": 0.14, "initial-state_shift_in_r²SCAN_eV": 0.5, "of_which_the_change_from_the_perfect_film_eV": 0.79, "shift_with_the_hole_eV": {"r²SCAN": 0.46, "LAK": 0.52, "HSE06": 0.49}}], "other_atoms_within_4_Å": {"columns": "the atom (and its neighbours), its distance from the defect in Å, its initial-state shift in r²SCAN, and the change in that from the perfect film, in eV", "rows": ["O 161 (Ga3) 2.11 0.36 0.40", "Ga 55 (5 O) 2.37 0.43 0.74", "Zn 66 (5 O) 2.43 0.06 0.51", "O 94 (Ga2Zn) 2.76 0.15 0.31", "O 114 (Ga3) 2.91 0.30 0.87", "O 91 (Ga3) 2.94 0.73 0.16", "O 142 (Ga2Zn) 2.98 0.25 0.18", "Ga 30 (4 O) 3.06 0.20 0.18", "O 163 (Ga3) 3.10 0.87 0.21", "Ga 16 (4 O) 3.17 0.14 0.22", "O 79 (Ga3Zn) 3.19 0.90 0.62", "Ga 37 (4 O) 3.32 0.26 0.16", "O 166 (Ga3) 3.38 -0.12 0.14", "O 73 (Ga3) 3.51 0.62 0.09", "Ga 54 (4 O) 3.53 0.29 0.18", "O 165 (Ga3) 3.55 0.08 0.42", "O 129 (Ga3Zn) 3.56 0.35 0.13", "Ga 3 (4 O) 3.69 0.44 0.24", "O 105 (Ga2Zn) 3.75 0.09 0.24", "Ga 49 (4 O) 3.76 0.42 0.13", "O 160 (Ga3) 3.91 0.70 0.28"]}, "initial-state_shifts_in_r²SCAN_of_the_cell's_101_O_other_than_a_hydroxyl's": {"mean_change_from_the_perfect_film_of_the_13_within_4_Å_eV": 0.31, "greatest_eV": {"here": 0.9, "at_the_same_sites_in_the_perfect_film": 0.72}, "number_over_+0.8_eV": {"here": 4, "at_the_same_sites_in_the_perfect_film": 0}}, "rough_addition_to_the_shifts_beside_the_defect_if_it_were_alone,_with_no_background_or_free_carriers,_as_a_point_charge_in_the_film's_calculated_static_permittivity_eV": 0.24, "mean_seconds_for_one_hole_on_16_vCPUs,_with_the_last_two_starting_from_r²SCAN's_orbitals": {"the start in PBEsol": 234, "r²SCAN": 360, "LAK": 350, "HSE06": 2930}, "run_times": ["r²SCAN ground state, with core levels and field gradients, in VASP, 2 runs (174 to 175 atoms): 493 to 872 s each on 16 vCPUs (AMD EPYC, Intel Xeon).", "single points with a core hole in r²SCAN, then LAK, then HSE06, in VASP, 2 runs (175 atoms): 2,901 to 4,848 s each on 16 vCPUs (Intel Xeon).", "LAK ground state, with core levels and field gradients, in VASP (175 atoms): 761 s on 16 vCPUs (AMD EPYC).", "HSE06 ground state, with core levels and field gradients, in VASP (175 atoms): 2,920 s on 16 vCPUs (Intel Xeon)."]}